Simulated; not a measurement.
{"formula": "Gd6IrO12", "space_group": "R-3", "property": "band gap and magnetic moments under pressure", "method": {"name": "r²SCAN, from cells of slightly less and more volume with the shape and atoms relaxed, at 0 K", "program": "dft", "known_error": "In our tests of r²SCAN on nine mostly stiff crystals without moments, the gap's dE/d ln V was on average 1.0 eV from the measured one and its dE/dP 7 meV per GPa, though a soft crystal's error per GPa can be many times that, and those tests say nothing of a magnet's slopes."}, "notes": ["The slopes leave out spin–orbit coupling, which can change them.", "The remaining notes are on the crystal's structure and ground state.", "With spin–orbit coupling a gap in r²SCAN is usually too narrow, so it needn't be nearer the real one than the gap without.", "The magnetic orders were compared without spin–orbit coupling, which is strong on Ir, and can change which is lowest.", "r²SCAN can choose the wrong magnetic order, or give one to a crystal that really has none."], "caution": "Some of these results are doubtful; see the notes after them.", "structure": {"cell": {"a": 9.893, "c": 9.472}, "sites": [["Gd", "18f", 0.0446, 0.2557, 0.645], ["Ir", "3a", 0, 0, 0], ["O", "18f", 0.0345, 0.2248, 0.402], ["O", "18f", 0.0417, 0.1838, 0.8906]], "relaxed_in": "r²SCAN", "starting_structure": "a guess, made by putting other elements into another crystal's structure, and relaxing or resizing it with learned potentials"}, "values": {"gap_slope_with_pressure_meV_per_GPa": -14.7, "gap_slope_with_log_volume_eV": 2.17, "least_direct_gap_slope_with_log_volume_eV": null, "log_moment_slope_with_log_volume": 0.03, "hydrostatic_bulk_modulus_GPa": 148}, "ground_state": {"method": "r²SCAN", "program": "dft", "energy_above_hull_meV_per_atom": 0, "band_gap_eV": 1.04, "band_gap_with_spin_orbit_eV": 0.85, "magnetic_order": "antiferromagnetic"}, "notes_on_the_results": {"notes": ["With 2% less and more volume (steps of 0.02 in ln V), and the shape and atoms relaxed, in the same magnetic order, the pressure changes by +3.09 and −2.83 GPa, which is a bulk modulus of 148 GPa. Each 1% of volume changes a by 0.32% and c by 0.36%.", "The r²SCAN gap changes by −47 meV when squeezed and by +40 meV when stretched, so dE/d ln V is 2.17 eV and dE/dP is −14.7 meV per GPa.", "The least direct gap changes by −42 meV when squeezed and by +27 meV when stretched. Those make no single slope. The squeezed side alone gives a dE/d ln V of 2.09 eV and the stretched side 1.36, and neither counts as a result.", "The integral of the spin density's size, which is 2.37 μB per atom, changes by −0.07% when squeezed and by +0.07% when stretched, so d ln m/d ln V is 0.03.", "The remaining notes are on the crystal's structure and ground state.", "The ground state's band edges weren't searched for again with spin–orbit coupling, so its gap with that may be too wide.", "Without a U, the gap in r²SCAN of a compound with moments on an open d shell can be several times too narrow."]}, "run_times": {"this_property": ["r²SCAN relaxation in a fixed cell, 5 runs (38 atoms, 80 k-points, spin-polarised): from 80 s (1 step) to 5.5 min (5 steps) on 16 vCPUs, summing to 17 min.", "r²SCAN single point with band energies, 3 runs (38 atoms, 80 k-points, spin-polarised): from 51 s (bands at 33 k-points) to 93 s (bands at 32 k-points) on 16 vCPUs, summing to 3.3 min.", "Together these used 5.4 vCPU-hours."]}}